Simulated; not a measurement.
{"formula": "Mg2GeO4", "space_group": "Pnma", "property": "core-level binding energy in X-ray photoemission", "of": {"line": "Ge 3d5/2"}, "method": {"name": "HSE06 without the valence electrons' spin–orbit coupling, with a core electron taken out of one atom in a supercell of 112 atoms, and the valence electrons relaxed (ΔSCF)", "program": "dft", "known_error": "In our tests without moments, this calculation in HSE06 put 15 measured lines of elements past Ti too low by 0.4 to 2.8 eV, so only differences between one element's crystals should be set against measurements."}, "notes": ["The hole leaves the supercell charged. The DFT code adds 0.65 eV for its periodic images, with the electrons' permittivity of 2.9 to 3.1 that it gives in r²SCAN.", "Counted from the valence band's top, an energy tells as much of that top as of the atom's charge, and a spectrum that is counted from the Fermi level would lie higher.", "The energies are the calculation's own, with no measured line to set their scale. In the supercell, the DFT code's search for a lower state of the electrons was off. Satellites, vibrations and surfaces are left out.", "The remaining notes are on the crystal's structure and ground state.", "A real form can lie above another if it is made at high pressure or temperature. DFT can also misrank two forms, as r²SCAN puts rutile above anatase, and hcp Co above bcc.", "The gap in r²SCAN is typically 20 to 30% too narrow, by our tests."], "values": {"binding_energy_from_the_valence_band_top_eV": 28.2, "counted_from": "the valence band's top"}, "structure": {"cell": {"a": 10.292, "b": 6.023, "c": 4.913}, "sites": [["Mg", "4a", 0, 0, 0], ["Mg", "4c", 0.2243, 0.25, 0.4928], ["Ge", "4c", 0.4053, 0.25, 0.9356], ["O", "4c", 0.06, 0.25, 0.7292], ["O", "4c", 0.4082, 0.25, 0.2883], ["O", "8d", 0.1647, 0.521, 0.2661]], "relaxed_in": "r²SCAN", "starting_structure": "a calculated one from the Materials Project"}, "ground_state": {"method": "r²SCAN", "program": "dft", "energy_above_hull_meV_per_atom": 18, "magnetic_order": "none"}, "notes_on_the_results": {"notes": ["The same calculation in plain r²SCAN gives 29.84 eV. Part of that difference is the core's own, and alike in all of the element's crystals.", "The remaining notes are on the crystal's structure and ground state.", "The crystal lies 18 meV per atom above another structure of this formula, a measured one (COD 9010486) in space group Fd-3m."]}, "run_times": {"this_property": ["HSE06 single point (28 atoms, 16 k-points): 13 s on 16 vCPUs (AMD EPYC).", "r²SCAN DFPT permittivity and Born charges with their ground state (28 atoms, 36 k-points, further k-points of its own for the field's response): 15 s on 16 vCPUs (AMD EPYC).", "pydefect, image-charge correction: 2 s on 4 vCPUs (AMD EPYC).", "HSE06 ΔSCF core-level binding energy from a ground state and a spin-polarised core-hole run (112 atoms, 4 k-points): 42 min on 32 vCPUs (AMD EPYC).", "r²SCAN single point (28 atoms, 16 k-points): 8 s on 4 vCPUs (AMD EPYC).", "r²SCAN ΔSCF core-level binding energy from a ground state and a spin-polarised core-hole run (112 atoms, 4 k-points): 2.4 min on 16 vCPUs (AMD EPYC).", "Together these used 23 vCPU-hours."]}}